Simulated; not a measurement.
{"formula": "La6P3OS2", "space_group": "C2/m", "property": "electric field gradients and quadrupole couplings", "method": {"name": "r²SCAN+rVV10", "program": "dft", "known_error": "In our tests on 74 crystals, 83 quadrupole couplings of various elements lay typically 10% from the measured ones, and within 25% four times in five, though small ones can be far off."}, "notes": ["The gradients are for atoms at rest. Vzz is the tensor's principal value of largest size. A coupling is the size of eQVzz/h, for the isotope's tabulated quadrupole moment Q (Stone, IAEA, INDC(NDS)-0833, 2021). A site's number counts its element's sites in the structure's order."], "caution": "Some of these results are doubtful; see the notes after them.", "structure": {"cell": {"a": 17.93, "b": 4.153, "c": 8.245, "beta": 102.53}, "sites": [["La", "4i", 0.1579, 0, 0.5766], ["La", "4i", 0.1659, 0, 0.0868], ["La", "4i", 0.4979, 0, 0.7323], ["P", "2a", 0, 0, 0], ["P", "4i", 0.331, 0, 0.6638], ["O", "2c", 0, 0, 0.5], ["S", "4i", 0.3352, 0, 0.1678]], "relaxed_in": "r²SCAN+rVV10", "starting_structure": "a calculated one from the Alexandria database"}, "values": {"sites": {"La1": {"Vzz_1e21_V_per_m2": 6.15, "asymmetry": 0.32, "Vzz_axis": "along its bonds to O and P", "isotope": "139La", "quadrupole_coupling_size_MHz": 30.6, "highest_NQR_line_MHz": 6.49}, "La2": {"Vzz_1e21_V_per_m2": 1.19, "asymmetry": 0.5, "Vzz_axis": "at 44° to its shortest bond (to P)", "isotope": "139La", "quadrupole_coupling_size_MHz": 5.95, "highest_NQR_line_MHz": 1.24}, "La3": {"Vzz_1e21_V_per_m2": -7.64, "asymmetry": 0.48, "Vzz_axis": "along its bonds to P and S", "isotope": "139La", "quadrupole_coupling_size_MHz": 38.1, "highest_NQR_line_MHz": 7.96}, "P1": {"Vzz_1e21_V_per_m2": -1.53, "asymmetry": 0.53}, "P2": {"Vzz_1e21_V_per_m2": 0.8, "asymmetry": 0.54}, "O": {"Vzz_1e21_V_per_m2": 0.81, "asymmetry": 0.83, "isotope": "17O", "quadrupole_coupling_size_MHz": 0.499, "highest_NQR_line_MHz": 0.136}, "S": {"Vzz_1e21_V_per_m2": -1.0, "asymmetry": 0.31, "isotope": "33S", "quadrupole_coupling_size_MHz": 1.68, "highest_NQR_line_MHz": 0.856}}}, "ground_state": {"method": "r²SCAN+rVV10", "program": "dft", "energy_above_hull_meV_per_atom": 80, "magnetic_order": "none"}, "notes_on_the_results": {"notes": ["At P1, P2, O and S, a coarser mesh of k-points may change the gradient by up to a quarter, or by 0.04 × 10²¹ V/m² where it is small.", "Where the asymmetry is near 1, Vzz's sign and axis say little."]}, "run_times": {"this_property": ["r²SCAN+rVV10 single point with electric field gradients, 2 runs (12 atoms): 11 s (288 k-points) and 14 s (648 k-points) on 16 vCPUs (AMD EPYC)."]}}